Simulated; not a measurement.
{"material": "amorphous Y₀.₇B₀.₃O₁.₀₉N₀.₂₇ on 4H-SiC", "family": "amorphous insulators on GaN and silicon carbide", "design": {"channel": "4H-SiC", "host": "Y", "guest": "B", "share": 0.3, "nitrogen": 0.2}, "what": "one periodic stack of amorphous Y₀.₇B₀.₃O₁.₀₉N₀.₂₇ and 4H-SiC(0001), with two interfaces", "formula": "Y31B13C120H24N14O57Si120", "method": "Quenched from the melt with the learned potential PET-MAD, and partly relaxed in r²SCAN with the channel's inner planes held. The barriers use this stack's line-up, HSE06 edges for the channel, and dielectric-dependent PBE0 edges for the vibrating glass. The channel is two mirrored halves, whose backs are capped with hydrogen and face each other across a gap.", "check_against_measurements": {"summary": "Barriers for holes were compared with 18 photoemission values from three groups, mostly of simple oxides on GaN. A change of insulator within one group's values was 0.63 eV off, against 1.03 eV for predicting no change, but among the metal oxides alone it was hardly better than predicting no change. Barriers for electrons failed the same check (1.6 eV off, no better than no change), and oxynitrides, the interface's own dipole and the other properties are unchecked.", "properties": {"barrier for holes": {"bar": "missed, with an error in a change of 0.63 eV, where 0.5 was allowed and predicting no change gives 1.03", "least_change_taken_as_resolved": "0.65 eV"}}, "failed": {"barrier for electrons": "an error in a change of 1.63 eV, against a bar of 0.50 and 1.60 for predicting no change"}}, "known_limit": "Against 12 measured cases on GaN and SiC, ten of this method's conduction edges were within about 0.8 eV, as often high as low. MgO's was about 3 eV too low, and that of an oxide of Al and Ti 1.5 eV too high. So a change in the barrier for electrons between insulators was no better than predicting none.", "caveats": ["By our own rule, a cell is partly crystallised if its cations' strongest Bragg peak is over half a perfect crystal's. Glassy ones have 0.15 to 0.4 of it, and some lie between.", "The hybrid's gaps of these glasses can miss those of real films by about 2 eV either way. Silica's is 9.9 eV against a measured 8.9 (Afanas'ev and Stesmans, 2000), and MgO's barriers on GaN are 2.3 eV for holes and 0.1 for electrons, against a measured 1.2 and 2.8 (Supardan and colleagues, 2019)."], "quench_ps": 13.8, "partly_crystallised": false, "strongest_bragg_peak_of_the_cations": 0.263, "barriers_ev": {"electrons": 0.14, "holes": 1.843}, "r2scan_gap_at_one_k_point_ev": 2.477, "largest_force_left_ev_angstrom": 0.683, "structure_from_learned_potential": {"lattice_angstrom": [[9.228, 5.328, 0.0], [-9.228, 5.328, 0.0], [0.0, 0.0, 46.198]], "sites_fractional": [["Si", 0.0042, 0.4975, 0.594], ["Si", 0.1721, 0.8372, 0.5968], ["Si", 0.9945, 0.995, 0.5942], ["Si", 0.1621, 0.3241, 0.5936], ["Si", 0.3382, 0.675, 0.5922], ["Si", 0.3351, 0.1687, 0.5947], ["Si", 0.4982, 0.5053, 0.5947], ["Si", 0.6675, 0.8391, 0.5911], ["Si", 0.5063, 0.0041, 0.5911], ["Si", 0.6662, 0.3362, 0.5952], ["Si", 0.8365, 0.6663, 0.5943], ["Si", 0.8305, 0.1647, 0.5925], ["C", 0.1676, 0.6691, 0.5804], ["C", 0.3366, 0.0024, 0.5807], ["C", 0.1654, 0.161, 0.5801], ["C", 0.33, 0.5001, 0.5805], ["C", 0.5023, 0.8366, 0.5775], ["C", 0.5003, 0.3377, 0.5809], ["C", 0.6685, 0.6694, 0.5808], ["C", 0.8346, 0.0019, 0.5786], ["C", 0.6689, 0.1725, 0.579], ["C", 0.8356, 0.4995, 0.5809], ["C", 0.0025, 0.8328, 0.5807], ["C", 0.9987, 0.3299, 0.5799], ["Si", 0.1663, 0.6673, 0.5393], ["Si", 0.3332, 0.0003, 0.5393], ["Si", 0.1664, 0.1653, 0.5392], ["Si", 0.3325, 0.4996, 0.5392], ["Si", 0.5001, 0.8337, 0.5376], ["Si", 0.4999, 0.334, 0.5395], ["Si", 0.6671, 0.6669, 0.5391], ["Si", 0.834, 0.0005, 0.5382], ["Si", 0.6672, 0.1684, 0.5385], ["Si", 0.8337, 0.4998, 0.5394], ["Si", 0.0008, 0.8331, 0.5395], ["Si", 0.9996, 0.3327, 0.5389], ["C", 0.1667, 0.5, 0.5252], ["C", 0.3333, 0.8333, 0.5252], ["C", 0.1667, 1.0, 0.5252], ["C", 0.3333, 0.3333, 0.5252], ["C", 0.5, 0.6667, 0.5252], ["C", 0.5, 0.1667, 0.5252], ["C", 0.6667, 0.5, 0.5252], ["C", 0.8333, 0.8333, 0.5252], ["C", 0.6667, 1.0, 0.5252], ["C", 0.8333, 0.3333, 0.5252], ["C", 0.0, 0.6667, 0.5252], ["C", 0.0, 0.1667, 0.5252], ["Si", 0.1667, 0.5, 0.4842], ["Si", 0.3333, 0.8333, 0.4842], ["Si", 0.1667, 1.0, 0.4842], ["Si", 0.3333, 0.3333, 0.4842], ["Si", 0.5, 0.6667, 0.4842], ["Si", 0.5, 0.1667, 0.4842], ["Si", 0.6667, 0.5, 0.4842], ["Si", 0.8333, 0.8333, 0.4842], ["Si", 0.6667, 1.0, 0.4842], ["Si", 0.8333, 0.3333, 0.4842], ["Si", 0.0, 0.6667, 0.4842], ["Si", 0.0, 0.1667, 0.4842], ["C", 0.1667, 0.6667, 0.4705], ["C", 0.3333, 0.0, 0.4705], ["C", 0.1667, 0.1667, 0.4705], ["C", 0.3333, 0.5, 0.4705], ["C", 0.5, 0.8333, 0.4705], ["C", 0.5, 0.3333, 0.4705], ["C", 0.6667, 0.6667, 0.4705], ["C", 0.8333, 0.0, 0.4705], ["C", 0.6667, 0.1667, 0.4705], ["C", 0.8333, 0.5, 0.4705], ["C", 0.0, 0.8333, 0.4705], ["C", 0.0, 0.3333, 0.4705], ["Si", 0.1667, 0.6667, 0.4297], ["Si", 0.3333, 0.0, 0.4297], ["Si", 0.1667, 0.1667, 0.4297], ["Si", 0.3333, 0.5, 0.4297], ["Si", 0.5, 0.8333, 0.4297], ["Si", 0.5, 0.3333, 0.4297], ["Si", 0.6667, 0.6667, 0.4297], ["Si", 0.8333, 0.0, 0.4297], ["Si", 0.6667, 0.1667, 0.4297], ["Si", 0.8333, 0.5, 0.4297], ["Si", 0.0, 0.8333, 0.4297], ["Si", 0.0, 0.3333, 0.4297], ["C", 1.0, 0.5, 0.4162], ["C", 0.1667, 0.8333, 0.4162], ["C", 0.0, 0.0, 0.4162], ["C", 0.1667, 0.3333, 0.4162], ["C", 0.3333, 0.6667, 0.4162], ["C", 0.3333, 0.1667, 0.4162], ["C", 0.5, 0.5, 0.4162], ["C", 0.6667, 0.8333, 0.4162], ["C", 0.5, 1.0, 0.4162], ["C", 0.6667, 0.3333, 0.4162], ["C", 0.8333, 0.6667, 0.4162], ["C", 0.8333, 0.1667, 0.4162], ["Si", 1.0, 0.5, 0.3752], ["Si", 0.1667, 0.8333, 0.3752], ["Si", 0.0, 0.0, 0.3752], ["Si", 0.1667, 0.3333, 0.3752], ["Si", 0.3333, 0.6667, 0.3752], ["Si", 0.3333, 0.1667, 0.3752], ["Si", 0.5, 0.5, 0.3752], ["Si", 0.6667, 0.8333, 0.3752], ["Si", 0.5, 1.0, 0.3752], ["Si", 0.6667, 0.3333, 0.3752], ["Si", 0.8333, 0.6667, 0.3752], ["Si", 0.8333, 0.1667, 0.3752], ["C", 0.1667, 0.6667, 0.3615], ["C", 0.3333, 0.0, 0.3615], ["C", 0.1667, 0.1667, 0.3615], ["C", 0.3333, 0.5, 0.3615], ["C", 0.5, 0.8333, 0.3615], ["C", 0.5, 0.3333, 0.3615], ["C", 0.6667, 0.6667, 0.3615], ["C", 0.8333, 0.0, 0.3615], ["C", 0.6667, 0.1667, 0.3615], ["C", 0.8333, 0.5, 0.3615], ["C", 0.0, 0.8333, 0.3615], ["C", 0.0, 0.3333, 0.3615], ["H", 0.1667, 0.6667, 0.3384], ["H", 0.3333, 0.0, 0.3384], ["H", 0.1667, 0.1667, 0.3384], ["H", 0.3333, 0.5, 0.3384], ["H", 0.5, 0.8333, 0.3384], ["H", 0.5, 0.3333, 0.3384], ["H", 0.6667, 0.6667, 0.3384], ["H", 0.8333, 0.0, 0.3384], ["H", 0.6667, 0.1667, 0.3384], ["H", 0.8333, 0.5, 0.3384], ["H", 0.0, 0.8333, 0.3384], ["H", 0.0, 0.3333, 0.3384], ["Si", 0.0052, 0.5047, 0.0011], ["Si", 0.1629, 0.8312, 0.9995], ["Si", 0.0006, 0.0033, 0.9973], ["Si", 0.1747, 0.3416, 0.9981], ["Si", 0.3343, 0.6727, 0.0011], ["Si", 0.3365, 0.167, 0.9975], ["Si", 0.5021, 0.5101, 0.9988], ["Si", 0.667, 0.8417, 0.0007], ["Si", 0.4978, 1.0, 0.0024], ["Si", 0.6762, 0.3339, 0.0001], ["Si", 0.8341, 0.6698, 0.9999], ["Si", 0.8461, 0.1767, 0.0014], ["C", 0.1674, 0.6706, 0.0143], ["C", 0.3301, 0.0006, 0.0134], ["C", 0.1699, 0.1696, 0.0111], ["C", 0.3368, 0.5051, 0.0135], ["C", 0.5012, 0.8363, 0.0151], ["C", 0.5046, 0.3378, 0.0106], ["C", 0.6687, 0.6728, 0.0128], ["C", 0.8378, 0.005, 0.0132], ["C", 0.6706, 0.1668, 0.0143], ["C", 0.8358, 0.5041, 0.014], ["C", 0.9999, 0.837, 0.0126], ["C", 0.0098, 0.3407, 0.0147], ["Si", 0.1664, 0.6672, 0.0548], ["Si", 0.3319, 0.0001, 0.0544], ["Si", 0.167, 0.1669, 0.0533], ["Si", 0.3336, 0.5004, 0.0543], ["Si", 0.5003, 0.8336, 0.0553], ["Si", 0.5007, 0.3341, 0.0535], ["Si", 0.6668, 0.6674, 0.0543], ["Si", 0.8345, 0.001, 0.0544], ["Si", 0.6676, 0.1669, 0.0549], ["Si", 0.8336, 0.5007, 0.0547], ["Si", 0.0001, 0.8343, 0.054], ["Si", 0.0023, 0.3347, 0.0549], ["C", 0.1667, 0.5, 0.068], ["C", 0.3333, 0.8333, 0.068], ["C", 0.1667, 1.0, 0.068], ["C", 0.3333, 0.3333, 0.068], ["C", 0.5, 0.6667, 0.068], ["C", 0.5, 0.1667, 0.068], ["C", 0.6667, 0.5, 0.068], ["C", 0.8333, 0.8333, 0.068], ["C", 0.6667, 1.0, 0.068], ["C", 0.8333, 0.3333, 0.068], ["C", 0.0, 0.6667, 0.068], ["C", 0.0, 0.1667, 0.068], ["Si", 0.1667, 0.5, 0.109], ["Si", 0.3333, 0.8333, 0.109], ["Si", 0.1667, 1.0, 0.109], ["Si", 0.3333, 0.3333, 0.109], ["Si", 0.5, 0.6667, 0.109], ["Si", 0.5, 0.1667, 0.109], ["Si", 0.6667, 0.5, 0.109], ["Si", 0.8333, 0.8333, 0.109], ["Si", 0.6667, 1.0, 0.109], ["Si", 0.8333, 0.3333, 0.109], ["Si", 0.0, 0.6667, 0.109], ["Si", 0.0, 0.1667, 0.109], ["C", 0.1667, 0.6667, 0.1227], ["C", 0.3333, 0.0, 0.1227], ["C", 0.1667, 0.1667, 0.1227], ["C", 0.3333, 0.5, 0.1227], ["C", 0.5, 0.8333, 0.1227], ["C", 0.5, 0.3333, 0.1227], ["C", 0.6667, 0.6667, 0.1227], ["C", 0.8333, 0.0, 0.1227], ["C", 0.6667, 0.1667, 0.1227], ["C", 0.8333, 0.5, 0.1227], ["C", 0.0, 0.8333, 0.1227], ["C", 0.0, 0.3333, 0.1227], ["Si", 0.1667, 0.6667, 0.1635], ["Si", 0.3333, 0.0, 0.1635], ["Si", 0.1667, 0.1667, 0.1635], ["Si", 0.3333, 0.5, 0.1635], ["Si", 0.5, 0.8333, 0.1635], ["Si", 0.5, 0.3333, 0.1635], ["Si", 0.6667, 0.6667, 0.1635], ["Si", 0.8333, 0.0, 0.1635], ["Si", 0.6667, 0.1667, 0.1635], ["Si", 0.8333, 0.5, 0.1635], ["Si", 0.0, 0.8333, 0.1635], ["Si", 0.0, 0.3333, 0.1635], ["C", 1.0, 0.5, 0.177], ["C", 0.1667, 0.8333, 0.177], ["C", 0.0, 0.0, 0.177], ["C", 0.1667, 0.3333, 0.177], ["C", 0.3333, 0.6667, 0.177], ["C", 0.3333, 0.1667, 0.177], ["C", 0.5, 0.5, 0.177], ["C", 0.6667, 0.8333, 0.177], ["C", 0.5, 1.0, 0.177], ["C", 0.6667, 0.3333, 0.177], ["C", 0.8333, 0.6667, 0.177], ["C", 0.8333, 0.1667, 0.177], ["Si", 1.0, 0.5, 0.218], ["Si", 0.1667, 0.8333, 0.218], ["Si", 0.0, 0.0, 0.218], ["Si", 0.1667, 0.3333, 0.218], ["Si", 0.3333, 0.6667, 0.218], ["Si", 0.3333, 0.1667, 0.218], ["Si", 0.5, 0.5, 0.218], ["Si", 0.6667, 0.8333, 0.218], ["Si", 0.5, 1.0, 0.218], ["Si", 0.6667, 0.3333, 0.218], ["Si", 0.8333, 0.6667, 0.218], ["Si", 0.8333, 0.1667, 0.218], ["C", 0.1667, 0.6667, 0.2317], ["C", 0.3333, 0.0, 0.2317], ["C", 0.1667, 0.1667, 0.2317], ["C", 0.3333, 0.5, 0.2317], ["C", 0.5, 0.8333, 0.2317], ["C", 0.5, 0.3333, 0.2317], ["C", 0.6667, 0.6667, 0.2317], ["C", 0.8333, 0.0, 0.2317], ["C", 0.6667, 0.1667, 0.2317], ["C", 0.8333, 0.5, 0.2317], ["C", 0.0, 0.8333, 0.2317], ["C", 0.0, 0.3333, 0.2317], ["H", 0.1667, 0.6667, 0.2548], ["H", 0.3333, 0.0, 0.2548], ["H", 0.1667, 0.1667, 0.2548], ["H", 0.3333, 0.5, 0.2548], ["H", 0.5, 0.8333, 0.2548], ["H", 0.5, 0.3333, 0.2548], ["H", 0.6667, 0.6667, 0.2548], ["H", 0.8333, 0.0, 0.2548], ["H", 0.6667, 0.1667, 0.2548], ["H", 0.8333, 0.5, 0.2548], ["H", 0.0, 0.8333, 0.2548], ["H", 0.0, 0.3333, 0.2548], ["B", 0.669, 0.9998, 0.6384], ["Y", 0.9169, 0.8415, 0.7294], ["Y", 0.2174, 0.4236, 0.7793], ["O", 0.5163, 0.0239, 0.7554], ["B", 0.2072, 0.5225, 0.8738], ["O", 0.4517, 0.5697, 0.7899], ["Y", 0.0429, 0.6781, 0.7933], ["Y", 0.375, 0.6788, 0.8242], ["B", 0.7601, 0.0254, 0.692], ["Y", 0.6939, 0.7854, 0.7892], ["O", 0.9874, 0.0032, 0.9614], ["O", 0.2613, 0.1598, 0.6932], ["O", 0.1524, 0.3065, 0.6285], ["O", 0.3149, 0.92, 0.7036], ["O", 0.1572, 0.4678, 0.9014], ["N", 0.5581, 0.0902, 0.9039], ["Y", 0.756, 0.2639, 0.6666], ["O", 0.3075, 0.4941, 0.8603], ["O", 0.0051, 0.238, 0.7584], ["O", 0.4847, 0.991, 0.9673], ["O", 0.4413, 0.2264, 0.8104], ["O", 0.9713, 0.9776, 0.6296], ["O", 0.335, 0.172, 0.6304], ["N", 0.5467, 0.324, 0.892], ["Y", 0.2091, 0.6989, 0.7244], ["O", 0.8973, 0.4709, 0.6909], ["Y", 0.2179, 0.8468, 0.8588], ["O", 0.8047, 0.0089, 0.9126], ["Y", 0.7625, 0.1899, 0.753], ["O", 0.6674, 0.3371, 0.754], ["O", 0.6932, 0.5952, 0.8136], ["O", 0.818, 0.1566, 0.7072], ["O", 0.1896, 0.3516, 0.9625], ["Y", 0.2478, 0.503, 0.6513], ["Y", 0.1753, 0.0673, 0.8055], ["O", 0.1473, 0.8143, 0.9635], ["B", 0.5607, 0.2073, 0.8955], ["O", 0.2359, 0.8912, 0.8075], ["Y", 0.4749, 0.3538, 0.6615], ["O", 0.5039, 0.5227, 0.9627], ["O", 0.7545, 0.5502, 0.9094], ["B", 0.9459, 0.8112, 0.829], ["N", 0.6121, 0.7378, 0.8457], ["B", 0.4966, 0.8842, 0.7593], ["O", 0.7002, 0.6591, 0.7499], ["O", 0.3787, 0.3492, 0.7457], ["O", 0.0231, 0.711, 0.7468], ["B", 0.6548, 0.4775, 0.888], ["O", 0.834, 0.6751, 0.9637], ["O", 0.0736, 0.0611, 0.7512], ["B", 0.5932, 0.6645, 0.8747], ["B", 0.1794, 0.0534, 0.885], ["B", 0.8107, 0.3225, 0.808], ["N", 0.6129, 0.5415, 0.8655], ["Y", 0.5408, 0.3617, 0.9429], ["O", 0.9768, 0.7357, 0.8462], ["Y", 0.7398, 0.486, 0.7162], ["O", 0.4582, 0.7857, 0.7377], ["O", 0.0151, 0.4863, 0.6295], ["N", 0.8713, 0.2159, 0.9642], ["N", 0.737, 0.182, 0.8038], ["O", 0.2334, 0.502, 0.7338], ["B", 0.965, 0.0932, 0.7578], ["O", 0.1955, 0.6041, 0.7925], ["Y", 0.3247, 0.9507, 0.9337], ["Y", 0.1451, 0.0082, 0.6575], ["O", 0.5371, 0.0036, 0.6263], ["Y", 0.4919, 0.0473, 0.8074], ["O", 0.3656, 0.8008, 0.9082], ["Y", 0.4197, 0.1375, 0.7216], ["O", 0.8829, 0.4599, 0.8094], ["O", 0.354, 0.1648, 0.9615], ["N", 0.2145, 0.0614, 0.8551], ["Y", 0.3456, 0.3086, 0.8536], ["O", 0.1889, 0.1716, 0.8996], ["N", 0.5735, 0.7027, 0.9027], ["O", 0.8234, 0.9865, 0.7599], ["O", 0.9681, 0.8064, 0.6847], ["O", 0.2146, 0.2819, 0.8143], ["N", 0.9818, 0.4859, 0.964], ["Y", 0.6768, 0.0612, 0.9425], ["O", 0.3407, 0.4424, 0.6867], ["Y", 0.5716, 0.897, 0.8815], ["O", 0.4928, 0.519, 0.6301], ["Y", 0.3825, 0.8695, 0.6614], ["O", 0.4437, 0.8998, 0.8452], ["Y", 0.9737, 0.6356, 0.9356], ["O", 0.6641, 0.8584, 0.9651], ["N", 0.6507, 0.9966, 0.6703], ["Y", 0.4781, 0.5883, 0.7241], ["Y", 0.7601, 0.774, 0.6595], ["O", 0.8376, 0.6625, 0.6301], ["N", 0.1863, 0.8479, 0.6341], ["O", 0.154, 0.9251, 0.9012], ["O", 0.2115, 0.6528, 0.6794], ["B", 0.8544, 0.3442, 0.9617], ["Y", 0.5489, 0.417, 0.7819], ["O", 0.6599, 0.3351, 0.6308], ["Y", 0.0442, 0.1917, 0.9318], ["N", 0.5871, 0.2815, 0.6929], ["Y", 0.1824, 0.2806, 0.7171], ["O", 0.3311, 0.6846, 0.9666], ["O", 0.5209, 0.858, 0.7877], ["O", 0.3581, 0.6987, 0.6274], ["O", 0.1831, 0.6216, 0.8593], ["N", 0.934, 0.8805, 0.8066], ["N", 0.707, 0.3244, 0.9625], ["O", 0.6688, 0.8676, 0.6268], ["B", 0.6498, 0.6239, 0.8386], ["O", 0.6388, 0.5935, 0.6906], ["Y", 0.0063, 0.6447, 0.6584], ["Y", 0.7701, 0.8042, 0.9325], ["Y", 0.3541, 0.5968, 0.929], ["O", 0.8003, 0.1371, 0.6283], ["O", 0.815, 0.934, 0.6977]]}, "structure_after_r2scan": {"lattice_angstrom": [[9.228, 5.328, 0.0], [-9.228, 5.328, 0.0], [0.0, 0.0, 46.198]], "sites_fractional": [["Si", 0.002, 0.4943, 0.5936], ["Si", 0.1683, 0.8326, 0.5964], ["Si", 0.992, 0.9926, 0.5937], ["Si", 0.1607, 0.3215, 0.5933], ["Si", 0.3355, 0.6702, 0.5923], ["Si", 0.3318, 0.1648, 0.5943], ["Si", 0.4981, 0.503, 0.5946], ["Si", 0.6651, 0.8351, 0.5905], ["Si", 0.5028, 0.9999, 0.5911], ["Si", 0.6638, 0.3325, 0.595], ["Si", 0.8341, 0.6637, 0.5938], ["Si", 0.8271, 0.1604, 0.5927], ["C", 0.1658, 0.6657, 0.5803], ["C", 0.3339, 0.999, 0.5807], ["C", 0.1633, 0.1587, 0.5798], ["C", 0.3293, 0.4973, 0.5805], ["C", 0.4993, 0.8327, 0.5776], ["C", 0.4982, 0.3344, 0.581], ["C", 0.6671, 0.6668, 0.5804], ["C", 0.8321, 0.9991, 0.5784], ["C", 0.6661, 0.1687, 0.5791], ["C", 0.8336, 0.4968, 0.5808], ["C", 0.0002, 0.8303, 0.5805], ["C", 0.9963, 0.3265, 0.58], ["Si", 0.1661, 0.6668, 0.5392], ["Si", 0.3329, 0.9996, 0.5393], ["Si", 0.166, 0.1648, 0.539], ["Si", 0.3323, 0.4992, 0.5392], ["Si", 0.4995, 0.833, 0.5377], ["Si", 0.4995, 0.3334, 0.5395], ["Si", 0.6668, 0.6665, 0.539], ["Si", 0.8338, 0.0003, 0.5382], ["Si", 0.6668, 0.1678, 0.5386], ["Si", 0.8334, 0.4993, 0.5394], ["Si", 0.0006, 0.8327, 0.5394], ["Si", 0.9989, 0.3318, 0.5389], ["C", 0.1667, 0.5, 0.5252], ["C", 0.3333, 0.8333, 0.5252], ["C", 0.1667, 1.0, 0.5252], ["C", 0.3333, 0.3333, 0.5252], ["C", 0.5, 0.6667, 0.5252], ["C", 0.5, 0.1667, 0.5252], ["C", 0.6667, 0.5, 0.5252], ["C", 0.8333, 0.8333, 0.5252], ["C", 0.6667, 1.0, 0.5252], ["C", 0.8333, 0.3333, 0.5252], ["C", 0.0, 0.6667, 0.5252], ["C", 0.0, 0.1667, 0.5252], ["Si", 0.1667, 0.5, 0.4842], ["Si", 0.3333, 0.8333, 0.4842], ["Si", 0.1667, 1.0, 0.4842], ["Si", 0.3333, 0.3333, 0.4842], ["Si", 0.5, 0.6667, 0.4842], ["Si", 0.5, 0.1667, 0.4842], ["Si", 0.6667, 0.5, 0.4842], ["Si", 0.8333, 0.8333, 0.4842], ["Si", 0.6667, 1.0, 0.4842], ["Si", 0.8333, 0.3333, 0.4842], ["Si", 0.0, 0.6667, 0.4842], ["Si", 0.0, 0.1667, 0.4842], ["C", 0.1667, 0.6667, 0.4705], ["C", 0.3333, 0.0, 0.4705], ["C", 0.1667, 0.1667, 0.4705], ["C", 0.3333, 0.5, 0.4705], ["C", 0.5, 0.8333, 0.4705], ["C", 0.5, 0.3333, 0.4705], ["C", 0.6667, 0.6667, 0.4705], ["C", 0.8333, 0.0, 0.4705], ["C", 0.6667, 0.1667, 0.4705], ["C", 0.8333, 0.5, 0.4705], ["C", 0.0, 0.8333, 0.4705], ["C", 0.0, 0.3333, 0.4705], ["Si", 0.1667, 0.6667, 0.4297], ["Si", 0.3333, 0.0, 0.4297], ["Si", 0.1667, 0.1667, 0.4297], ["Si", 0.3333, 0.5, 0.4297], ["Si", 0.5, 0.8333, 0.4297], ["Si", 0.5, 0.3333, 0.4297], ["Si", 0.6667, 0.6667, 0.4297], ["Si", 0.8333, 0.0, 0.4297], ["Si", 0.6667, 0.1667, 0.4297], ["Si", 0.8333, 0.5, 0.4297], ["Si", 0.0, 0.8333, 0.4297], ["Si", 0.0, 0.3333, 0.4297], ["C", 1.0, 0.5, 0.4162], ["C", 0.1667, 0.8333, 0.4162], ["C", 0.0, 0.0, 0.4162], ["C", 0.1667, 0.3333, 0.4162], ["C", 0.3333, 0.6667, 0.4162], ["C", 0.3333, 0.1667, 0.4162], ["C", 0.5, 0.5, 0.4162], ["C", 0.6667, 0.8333, 0.4162], ["C", 0.5, 1.0, 0.4162], ["C", 0.6667, 0.3333, 0.4162], ["C", 0.8333, 0.6667, 0.4162], ["C", 0.8333, 0.1667, 0.4162], ["Si", 1.0, 0.5, 0.3752], ["Si", 0.1667, 0.8333, 0.3752], ["Si", 0.0, 0.0, 0.3752], ["Si", 0.1667, 0.3333, 0.3752], ["Si", 0.3333, 0.6667, 0.3752], ["Si", 0.3333, 0.1667, 0.3752], ["Si", 0.5, 0.5, 0.3752], ["Si", 0.6667, 0.8333, 0.3752], ["Si", 0.5, 1.0, 0.3752], ["Si", 0.6667, 0.3333, 0.3752], ["Si", 0.8333, 0.6667, 0.3752], ["Si", 0.8333, 0.1667, 0.3752], ["C", 0.1667, 0.6667, 0.3615], ["C", 0.3333, 0.0, 0.3615], ["C", 0.1667, 0.1667, 0.3615], ["C", 0.3333, 0.5, 0.3615], ["C", 0.5, 0.8333, 0.3615], ["C", 0.5, 0.3333, 0.3615], ["C", 0.6667, 0.6667, 0.3615], ["C", 0.8333, 0.0, 0.3615], ["C", 0.6667, 0.1667, 0.3615], ["C", 0.8333, 0.5, 0.3615], ["C", 0.0, 0.8333, 0.3615], ["C", 0.0, 0.3333, 0.3615], ["H", 0.1667, 0.6667, 0.3384], ["H", 0.3333, 0.0, 0.3384], ["H", 0.1667, 0.1667, 0.3384], ["H", 0.3333, 0.5, 0.3384], ["H", 0.5, 0.8333, 0.3384], ["H", 0.5, 0.3333, 0.3384], ["H", 0.6667, 0.6667, 0.3384], ["H", 0.8333, 0.0, 0.3384], ["H", 0.6667, 0.1667, 0.3384], ["H", 0.8333, 0.5, 0.3384], ["H", 0.0, 0.8333, 0.3384], ["H", 0.0, 0.3333, 0.3384], ["Si", 0.0051, 0.5014, 0.0004], ["Si", 0.1624, 0.8281, 0.0], ["Si", 0.0012, 0.999, 0.999], ["Si", 0.1732, 0.3376, 0.9974], ["Si", 0.336, 0.67, 0.9998], ["Si", 0.3348, 0.165, 0.998], ["Si", 0.5054, 0.5097, 0.9985], ["Si", 0.6673, 0.8385, 0.0014], ["Si", 0.4971, 0.9974, 0.0021], ["Si", 0.6773, 0.3315, 0.9998], ["Si", 0.8356, 0.6678, 0.9992], ["Si", 0.844, 0.1717, 0.001], ["C", 0.1687, 0.6673, 0.0138], ["C", 0.33, 0.9987, 0.0133], ["C", 0.1699, 0.1683, 0.0117], ["C", 0.3372, 0.5023, 0.0125], ["C", 0.5004, 0.8338, 0.0149], ["C", 0.5052, 0.3361, 0.0103], ["C", 0.6707, 0.671, 0.013], ["C", 0.8377, 0.0024, 0.0137], ["C", 0.6698, 0.1641, 0.0141], ["C", 0.8369, 0.5023, 0.0137], ["C", 0.0001, 0.8332, 0.0133], ["C", 0.0082, 0.337, 0.0142], ["Si", 0.1666, 0.6663, 0.0545], ["Si", 0.3317, 0.9995, 0.0544], ["Si", 0.1672, 0.167, 0.0535], ["Si", 0.3337, 0.5, 0.0539], ["Si", 0.4998, 0.833, 0.0551], ["Si", 0.501, 0.3339, 0.0535], ["Si", 0.6673, 0.6672, 0.0543], ["Si", 0.8343, 0.0008, 0.0546], ["Si", 0.6675, 0.1662, 0.0548], ["Si", 0.8339, 0.5007, 0.0544], ["Si", 0.9998, 0.8331, 0.0543], ["Si", 0.0021, 0.3341, 0.0546], ["C", 0.1667, 0.5, 0.068], ["C", 0.3333, 0.8333, 0.068], ["C", 0.1667, 1.0, 0.068], ["C", 0.3333, 0.3333, 0.068], ["C", 0.5, 0.6667, 0.068], ["C", 0.5, 0.1667, 0.068], ["C", 0.6667, 0.5, 0.068], ["C", 0.8333, 0.8333, 0.068], ["C", 0.6667, 1.0, 0.068], ["C", 0.8333, 0.3333, 0.068], ["C", 0.0, 0.6667, 0.068], ["C", 0.0, 0.1667, 0.068], ["Si", 0.1667, 0.5, 0.109], ["Si", 0.3333, 0.8333, 0.109], ["Si", 0.1667, 1.0, 0.109], ["Si", 0.3333, 0.3333, 0.109], ["Si", 0.5, 0.6667, 0.109], ["Si", 0.5, 0.1667, 0.109], ["Si", 0.6667, 0.5, 0.109], ["Si", 0.8333, 0.8333, 0.109], ["Si", 0.6667, 1.0, 0.109], ["Si", 0.8333, 0.3333, 0.109], ["Si", 0.0, 0.6667, 0.109], ["Si", 0.0, 0.1667, 0.109], ["C", 0.1667, 0.6667, 0.1227], ["C", 0.3333, 0.0, 0.1227], ["C", 0.1667, 0.1667, 0.1227], ["C", 0.3333, 0.5, 0.1227], ["C", 0.5, 0.8333, 0.1227], ["C", 0.5, 0.3333, 0.1227], ["C", 0.6667, 0.6667, 0.1227], ["C", 0.8333, 0.0, 0.1227], ["C", 0.6667, 0.1667, 0.1227], ["C", 0.8333, 0.5, 0.1227], ["C", 0.0, 0.8333, 0.1227], ["C", 0.0, 0.3333, 0.1227], ["Si", 0.1667, 0.6667, 0.1635], ["Si", 0.3333, 0.0, 0.1635], ["Si", 0.1667, 0.1667, 0.1635], ["Si", 0.3333, 0.5, 0.1635], ["Si", 0.5, 0.8333, 0.1635], ["Si", 0.5, 0.3333, 0.1635], ["Si", 0.6667, 0.6667, 0.1635], ["Si", 0.8333, 0.0, 0.1635], ["Si", 0.6667, 0.1667, 0.1635], ["Si", 0.8333, 0.5, 0.1635], ["Si", 0.0, 0.8333, 0.1635], ["Si", 0.0, 0.3333, 0.1635], ["C", 1.0, 0.5, 0.177], ["C", 0.1667, 0.8333, 0.177], ["C", 0.0, 0.0, 0.177], ["C", 0.1667, 0.3333, 0.177], ["C", 0.3333, 0.6667, 0.177], ["C", 0.3333, 0.1667, 0.177], ["C", 0.5, 0.5, 0.177], ["C", 0.6667, 0.8333, 0.177], ["C", 0.5, 1.0, 0.177], ["C", 0.6667, 0.3333, 0.177], ["C", 0.8333, 0.6667, 0.177], ["C", 0.8333, 0.1667, 0.177], ["Si", 1.0, 0.5, 0.218], ["Si", 0.1667, 0.8333, 0.218], ["Si", 0.0, 0.0, 0.218], ["Si", 0.1667, 0.3333, 0.218], ["Si", 0.3333, 0.6667, 0.218], ["Si", 0.3333, 0.1667, 0.218], ["Si", 0.5, 0.5, 0.218], ["Si", 0.6667, 0.8333, 0.218], ["Si", 0.5, 1.0, 0.218], ["Si", 0.6667, 0.3333, 0.218], ["Si", 0.8333, 0.6667, 0.218], ["Si", 0.8333, 0.1667, 0.218], ["C", 0.1667, 0.6667, 0.2317], ["C", 0.3333, 0.0, 0.2317], ["C", 0.1667, 0.1667, 0.2317], ["C", 0.3333, 0.5, 0.2317], ["C", 0.5, 0.8333, 0.2317], ["C", 0.5, 0.3333, 0.2317], ["C", 0.6667, 0.6667, 0.2317], ["C", 0.8333, 0.0, 0.2317], ["C", 0.6667, 0.1667, 0.2317], ["C", 0.8333, 0.5, 0.2317], ["C", 0.0, 0.8333, 0.2317], ["C", 0.0, 0.3333, 0.2317], ["H", 0.1667, 0.6667, 0.2548], ["H", 0.3333, 0.0, 0.2548], ["H", 0.1667, 0.1667, 0.2548], ["H", 0.3333, 0.5, 0.2548], ["H", 0.5, 0.8333, 0.2548], ["H", 0.5, 0.3333, 0.2548], ["H", 0.6667, 0.6667, 0.2548], ["H", 0.8333, 0.0, 0.2548], ["H", 0.6667, 0.1667, 0.2548], ["H", 0.8333, 0.5, 0.2548], ["H", 0.0, 0.8333, 0.2548], ["H", 0.0, 0.3333, 0.2548], ["B", 0.6601, 0.9872, 0.6382], ["Y", 0.8971, 0.8191, 0.7292], ["Y", 0.1999, 0.4101, 0.7783], ["O", 0.5021, 0.0018, 0.7563], ["B", 0.1492, 0.5303, 0.8711], ["O", 0.4224, 0.5443, 0.794], ["Y", 0.0225, 0.6666, 0.7943], ["Y", 0.3418, 0.6717, 0.8232], ["B", 0.7363, 0.0023, 0.6935], ["Y", 0.6729, 0.7554, 0.7916], ["O", 0.9929, 0.9947, 0.9636], ["O", 0.2427, 0.1385, 0.6945], ["O", 0.1519, 0.3028, 0.6283], ["O", 0.3075, 0.9053, 0.7045], ["O", 0.0862, 0.4861, 0.898], ["N", 0.5436, 0.059, 0.9034], ["Y", 0.7354, 0.2434, 0.6662], ["O", 0.2563, 0.4969, 0.863], ["O", 0.9892, 0.2162, 0.7577], ["O", 0.4831, 0.989, 0.967], ["O", 0.3965, 0.1813, 0.7979], ["O", 0.9681, 0.9748, 0.6291], ["O", 0.3267, 0.1635, 0.6301], ["N", 0.5407, 0.2989, 0.8926], ["Y", 0.1968, 0.6844, 0.7257], ["O", 0.8791, 0.4514, 0.6892], ["Y", 0.2088, 0.8507, 0.8644], ["O", 0.7813, 0.9682, 0.9116], ["Y", 0.7461, 0.1676, 0.7547], ["O", 0.6552, 0.3169, 0.7534], ["O", 0.6537, 0.5543, 0.8168], ["O", 0.7881, 0.1311, 0.7091], ["O", 0.1807, 0.3404, 0.9615], ["Y", 0.2299, 0.494, 0.6517], ["Y", 0.1548, 0.0457, 0.8062], ["O", 0.1441, 0.8086, 0.9641], ["B", 0.5506, 0.1812, 0.8958], ["O", 0.2166, 0.8682, 0.8104], ["Y", 0.4653, 0.3457, 0.6602], ["O", 0.5216, 0.5276, 0.9625], ["O", 0.7039, 0.5408, 0.9097], ["B", 0.925, 0.7929, 0.8366], ["N", 0.5821, 0.7135, 0.8458], ["B", 0.4835, 0.8636, 0.7605], ["O", 0.6766, 0.6339, 0.7518], ["O", 0.3702, 0.3442, 0.7444], ["O", 0.006, 0.6952, 0.7472], ["B", 0.61, 0.4522, 0.8884], ["O", 0.8367, 0.6683, 0.9628], ["O", 0.0535, 0.0344, 0.7528], ["B", 0.5403, 0.6375, 0.8748], ["B", 0.1802, 0.0756, 0.8842], ["B", 0.7872, 0.3105, 0.8098], ["N", 0.5457, 0.5041, 0.8672], ["Y", 0.5409, 0.3549, 0.9434], ["O", 0.952, 0.7529, 0.8606], ["Y", 0.7236, 0.4622, 0.7155], ["O", 0.4453, 0.7639, 0.7393], ["O", 0.0144, 0.4845, 0.6291], ["N", 0.8654, 0.205, 0.9631], ["N", 0.7133, 0.1694, 0.8061], ["O", 0.2179, 0.4845, 0.7327], ["B", 0.9482, 0.0708, 0.7594], ["O", 0.1756, 0.5923, 0.7885], ["Y", 0.3166, 0.9557, 0.9353], ["Y", 0.1361, 0.9987, 0.6569], ["O", 0.5294, 0.9953, 0.6265], ["Y", 0.4676, 0.0271, 0.8071], ["O", 0.2787, 0.7743, 0.9075], ["Y", 0.406, 0.1204, 0.7221], ["O", 0.8591, 0.4486, 0.8102], ["O", 0.3469, 0.1619, 0.9618], ["N", 0.2128, 0.0695, 0.8546], ["Y", 0.2907, 0.3125, 0.8532], ["O", 0.1724, 0.1962, 0.8951], ["N", 0.52, 0.6864, 0.9016], ["O", 0.8071, 0.9661, 0.7638], ["O", 0.9548, 0.7967, 0.6844], ["O", 0.1734, 0.2583, 0.8136], ["N", 0.983, 0.4798, 0.963], ["Y", 0.6707, 0.0403, 0.9422], ["O", 0.3275, 0.4271, 0.6858], ["Y", 0.5871, 0.8963, 0.8775], ["O", 0.4995, 0.519, 0.63], ["Y", 0.3694, 0.8579, 0.6612], ["O", 0.4297, 0.8888, 0.8469], ["Y", 0.988, 0.6366, 0.9344], ["O", 0.6642, 0.8533, 0.9661], ["N", 0.6373, 0.978, 0.67], ["Y", 0.4655, 0.5722, 0.7226], ["Y", 0.7465, 0.76, 0.6589], ["O", 0.8334, 0.6589, 0.6296], ["N", 0.1776, 0.8385, 0.6339], ["O", 0.1665, 0.9693, 0.9038], ["O", 0.1961, 0.6424, 0.6802], ["B", 0.8537, 0.3374, 0.9608], ["Y", 0.5313, 0.3951, 0.7805], ["O", 0.6557, 0.3292, 0.6306], ["Y", 0.0313, 0.1577, 0.9342], ["N", 0.5676, 0.2626, 0.6921], ["Y", 0.1718, 0.2652, 0.7171], ["O", 0.3359, 0.678, 0.9651], ["O", 0.5051, 0.8386, 0.7893], ["O", 0.3506, 0.6882, 0.6278], ["O", 0.136, 0.6215, 0.8518], ["N", 0.9149, 0.831, 0.8096], ["N", 0.7078, 0.3199, 0.9623], ["O", 0.6634, 0.859, 0.6263], ["B", 0.6038, 0.5887, 0.8401], ["O", 0.6309, 0.5784, 0.6906], ["Y", 0.9936, 0.6343, 0.6581], ["Y", 0.7108, 0.744, 0.9328], ["Y", 0.2947, 0.5841, 0.9246], ["O", 0.7929, 0.1281, 0.6286], ["O", 0.7854, 0.907, 0.7]]}, "definitions": "The barrier for holes is the channel's valence edge less the insulator's, and that for electrons is the insulator's conduction edge less the channel's. By our own rule, the glass's valence edge passes over one filled level for every 20 anions, which in oxides usually puts it 0.2 to 0.7 eV under the highest, and with nitrogen can put it further. Its conduction edge passes over up to as many empty levels that are spread over fewer than ten atoms.", "run_times": ["r²SCAN and HSE06 on the channel's crystal (8 atoms): 8 s on 16 vCPUs (Intel Xeon).", "melt, quench and vibrations of the glass with PET-MAD, 6 runs (111 atoms): 1,964 to 2,758 s each on 4 vCPUs (AMD EPYC).", "r²SCAN relaxation of the glass in the DFT code, 6 runs (111 atoms): 169 to 713 s each on 16 vCPUs (Intel Xeon).", "levels of the glass in the DFT code, once with HSE06 and twice with dielectric-dependent PBE0, 6 runs (111 atoms): 288 to 372 s each on 16 vCPUs (Intel Xeon).", "melt and quench of the insulator on the channel with PET-MAD, 10 runs (283 atoms): 841 to 4,399 s each on 16 vCPUs (AMD EPYC, Intel Xeon).", "r²SCAN relaxation of the stack in the DFT code, 10 runs (379 atoms): 277 to 618 s each on 16 vCPUs (Intel Xeon)."]}